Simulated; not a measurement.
{"formula": "Cu2ZnGeSe4", "space_group": "I-42m", "property": "the band gap as a Kohn–Sham gap plus an explicit derivative discontinuity", "method": {"name": "the GLLB-SC potential, starting from the crystal as relaxed in r²SCAN", "program": "GPAW 26.7.0", "run_in": "GLLB-SC", "in_general": "Kuisma and colleagues' potential (2010) models exact exchange, and jumps when an electron is added. It runs self-consistently on the ground state's structure, in any antiferromagnetic order, without spin–orbit coupling. Against measured gaps (Tran and Blaha's list, 2017), at measured cells, ours err by 0.35 eV without bias for 29 common s–p semiconductors. They average 0.8 eV too high for 19 wide-gap insulators, and 0.9 too low for four copper(I) compounds. GPAW gives the levels and the discontinuity, and our own scripts find the band edges. Any check in JDFTx uses pseudopotentials from an atomic solver of our own, since it can't read GPAW's files."}, "values": {"band_gap_in_GLLB-SC_in_eV": 0.38, "excess_of_the_least_direct_gap_over_the_band_gap_in_GLLB-SC_in_eV": 0}, "structure": {"cell": {"a": 5.58, "c": 11.187}, "sites": [["Cu", "4d", 0, 0.5, 0.25], ["Zn", "2a", 0, 0, 0], ["Ge", "2b", 0, 0, 0.5], ["Se", "8i", 0.2451, 0.2451, 0.3709]], "relaxed_in": "r²SCAN", "starting_structure": "a calculated one from the Materials Project"}, "notes_on_the_results": {"notes": ["Band gap in GLLB-SC, by GPAW, on the structure that r²SCAN gave: 0.38 eV, direct, at Γ.", "The Kohn–Sham levels lie 0.27 eV apart, and the derivative discontinuity raises the empty ones by 0.11 eV.", "Band gap in r²SCAN itself, by our DFT code in the ground state: 0.09 eV, direct, at Γ."]}, "run_times": {"this_calculation": ["GPAW, GLLB-SC ground state and band-edge search (8 atoms, 147 k-points): 80 s on 16 vCPUs (AMD EPYC)."]}}